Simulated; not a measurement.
{"film": "amorphous In–Ga–Zn oxide (In:Ga:Zn = 3:1:2)", "defect": "one added H", "method": "Plane-wave PAW DFT in VASP 6.6.1, with the potentials In_d, Ga_d_GW, Zn, O and H, at 450 eV, in a periodic amorphous cell of about 72 metal atoms, made self-consistent at the one k-point (¼, ¼, ¼). Each run begins with a rough one in PBEsol, which in a charged cell gives a BRMIX warning, as it starts from neutral atoms. Every run is a single point at a structure that r²SCAN relaxed in our DFT code, in a cell that a learned potential had quenched. A defect's structure is a minimum from a search about one site. It needn't be the lowest there, nor its charge the stable one. The cell has one defect for about 100 O, and a uniform background cancels any charge. Its O are matched to the perfect film's by the least movement, which also names any vacant site, and a distance from the defect is from the nearest of that site and its H. r²SCAN and LAK are meta-GGAs, and HSE06 is a screened hybrid. A quadrupole coupling, as NMR sees it, is C_Q = eQV_zz/h, where V_zz is the largest principal value in size of the electric field gradient at the nucleus, with the atoms at rest and no spin. η is that tensor's asymmetry, from 0 to 1, and near 1 the sign of C_Q means little. Q is 2.85783 for ²H, −25.58 for ¹⁷O, 772 for ¹¹⁵In, 107 for ⁷¹Ga and 122 for ⁶⁷Zn, in mb (Pyykkö, Mol. Phys. 116, 1328, 2018), the last good to 8%. The cores are frozen, so their polarisation is left out. The atoms described are any H, any hydroxyl's O, the nearest metal to any H on metal and, where electrons are trapped, the nearby metal or pair of metals whose spheres gain most s electrons in r²SCAN. Beside an H, those must also match the metals that hold the electrons in our DFT code. If that leaves no O or no metal, the most changed one is added, which is that within 4 Å whose 1s level the defect moves most, up or down. In, Ga and Zn count as bonded to O within 2.65, 2.35 and 2.5 Å, and to H within 2.45, 2.2 and 2.25, and H to O within 1.3.", "film's_making": "The film is modelled by 7 cubic, periodic and stoichiometric cells of 168 atoms, with no surface and no hydrogen of their own. A learned potential cooled each from a melt, at 10 K/ps from 1,900 to 700 K, at no pressure. 1 more of this film's cells was dropped for beginning to crystallise. r²SCAN relaxed the cells to zero pressure, though a cube keeps a shear stress of about 1 GPa, and aged them: it put a vacancy (neutral, and +2) or a proton at each O, or a hydride beside each metal atom, relaxed, undid that and relaxed again, and kept any form that was over 0.04 eV lower with no O–O or metal–metal bond. A wider search can still find lower ones. A sputtered or ALD film isn't made so, and its structure may differ.", "known_errors": "Against PySCF's r²SCAN with all electrons in 11 small molecules, the gradients at In, Ga and Zn were on average 10 to 12% too small with the usual potentials, and 2 to 4% with semicore ones, which free the next s and p shells. With either they were about 4% too small at O, and 3% too large at H. In four cells of amorphous InGaZnO₄, semicore potentials raised In's by 10%, Ga's by 9% and Zn's by 4%. No value here is corrected for that. In five defects' cells with the usual potentials, a cutoff of 600 eV or four k-points moved an element's in r²SCAN by under 1% on average. No larger cell was tried, and no second code has repeated a film.", "lab_check": "Against seven measured couplings of Zn, Ga and O in crystalline oxides and hydroxides, r²SCAN's median miss was 20%, which misses our bar of 15%, LAK's 20% and HSE06's 18%. r²SCAN's were 20 to 26% too small at three Ga, 43% at the one Zn, and up to 17% too large at three O. With semicore potentials, which we tried afterwards, its median miss was 18%. We found none at In or H, or in a film.", "series": "Quadrupole couplings: added H atoms in amorphous In–Ga–Zn oxide (In:Ga:Zn = 3:1:2)", "cell": {"name": "cell 6, site 148", "atoms_with_no_defect": "In36 Ga12 Zn24 O96", "side_Å": 12.86, "film's_density_g/cm³": 6.19}, "charge": "−1", "hydrogen_is": "H on metal", "atoms_within_4_Å_of_the_defect_or_described_below,_by_their_numbers_in_this_cell,_xyz_in_Å": "H 168: 0.00 0.00 0.00; Ga 37: 1.71 -0.23 -0.13; In 11: -0.77 0.53 -1.68; O 143: 1.38 0.28 1.79; In 25: -0.59 1.20 1.93; O 141: 1.20 -0.29 -2.02; O 75: -1.36 1.99 -0.21; O 148: -1.07 -2.27 -0.01; O 100: 2.03 -2.02 0.48; O 108: -2.36 -0.16 1.93; O 83: -2.63 -0.36 -1.72; Zn 71: -1.74 -2.02 1.75; O 162: 3.21 0.89 -0.18; O 95: 0.52 3.07 1.39; O 132: 1.24 2.95 -1.41; Ga 46: -0.19 3.48 -0.44; Zn 58: -2.59 -2.24 -1.17; In 12: 1.78 -1.56 2.74; In 10: 0.47 -3.59 0.00; Ga 40: 1.14 -1.79 -3.06; O 159: -0.29 -2.11 3.23; O 98: -0.60 1.66 -3.52", "about_this_form": ["This form came from a search for H on metal, which usually isn't the lowest at this charge: in r²SCAN a hydroxyl beside a metal–metal bond is often lower."], "nuclei": [{"nucleus": "²H of atom 168", "is": "an H on metal", "neighbours_(and_how_many_O_each_metal_has)": "Ga at 1.73 Å (4 O), In at 1.92 Å (4 O), In at 2.35 Å (6 O); nearest O at 2.28 and 2.37 Å", "C_Q_MHz": {"r²SCAN": -0.042, "LAK": -0.044, "HSE06": -0.043}, "η": {"r²SCAN": 0.86, "LAK": 0.86, "HSE06": 0.87}}, {"nucleus": "¹⁷O of atom 141", "is": "the most changed O within 4 Å", "neighbours_(and_how_many_O_each_metal_has)": "Ga at 1.83 Å (4 O), Ga at 1.96 Å (4 O), In at 2.16 Å (4 O)", "from_the_defect_Å": 2.37, "in_the_perfect_film": "Ga at 1.84 Å (4 O), Ga at 1.87 Å (4 O), In at 2.12 Å (5 O)", "moved_from_there_Å": 0.3, "in_the_perfect_film_in_r²SCAN": {"C_Q_MHz": 5.17, "η": 0.36}, "C_Q_MHz": {"r²SCAN": 4.58, "LAK": 4.28, "HSE06": 4.78}, "η": {"r²SCAN": 0.34, "LAK": 0.34, "HSE06": 0.33}}, {"nucleus": "⁷¹Ga of atom 37", "is": "the nearest metal to an H on metal", "neighbours": "O at 1.87, 1.92, 1.96 and 2.02 Å; H at 1.73 Å; nearest metal In at 3.03 Å", "from_the_defect_Å": 1.73, "in_the_perfect_film": "O at 1.84, 1.85, 1.87 and 1.88 Å; nearest metal In at 3.10 Å", "moved_from_there_Å": 0.2, "in_the_perfect_film_in_r²SCAN": {"C_Q_MHz": 20.4, "η": 0.07}, "C_Q_MHz": {"r²SCAN": 12.3, "LAK": 12.2, "HSE06": 12.9}, "η": {"r²SCAN": 0.73, "LAK": 0.76, "HSE06": 0.71}}], "other_atoms_within_4_Å": {"columns": "the atom (and its neighbours), its distance from the defect in Å, C_Q in MHz in the perfect film in r²SCAN, the same here in r²SCAN, LAK and HSE06, and η here in r²SCAN", "rows": ["In 11 (4 O and 1 H, was 5 O) 1.92 -215 170 169 178 0.63", "O 143 (In3Ga, was In2Ga) 2.28 4.63 2.63 2.49 2.79 0.57", "In 25 (6 O and 1 H, was 6 O) 2.35 -182 -173 -173 -181 0.87", "O 75 (In3Ga) 2.42 -2.64 -1.55 -1.45 -1.60 0.71", "O 148 (InZn2) 2.51 2.96 4.37 4.11 4.52 0.38", "O 100 (In3Ga) 2.91 2.80 -2.63 2.46 -2.78 0.94", "O 108 (InGaZn2) 3.05 -2.07 -2.16 -2.10 -2.29 0.73", "O 83 (InGaZn, was InGaZn2) 3.16 3.57 4.45 4.07 4.68 0.90", "Zn 71 (4 O) 3.19 13.4 16.8 17.0 17.2 0.38", "O 162 (InGaZn) 3.33 3.97 3.61 3.32 3.79 0.70", "O 95 (In3Ga) 3.41 -3.32 -2.78 -2.63 -2.87 0.96", "O 132 (GaZn2) 3.49 4.77 4.22 3.89 4.41 0.20", "Ga 46 (5 O) 3.51 -6.5 -7.9 -7.9 -8.3 0.92", "Zn 58 (4 O) 3.62 -15.3 -14.9 -15.0 -15.5 0.86", "In 12 (6 O) 3.62 -108 -128 -128 -135 0.11", "In 10 (6 O) 3.62 -290 -286 -286 -303 0.24", "Ga 40 (4 O) 3.73 8.6 -8.1 8.1 -8.5 0.99", "O 159 (InGaZn2) 3.87 1.96 2.09 2.02 2.20 0.63", "O 98 (InGaZn2) 3.94 -2.19 -2.45 -2.32 -2.62 0.48"]}, "run_times": ["r²SCAN ground state, with core levels and field gradients, in VASP, 2 runs (168 to 169 atoms): 493 to 914 s each on 16 vCPUs (AMD EPYC, Intel Xeon).", "LAK ground state, with core levels and field gradients, in VASP (169 atoms): 1,381 s on 16 vCPUs (AMD EPYC).", "HSE06 ground state, with core levels and field gradients, in VASP (169 atoms): 2,717 s on 16 vCPUs (AMD EPYC)."]}